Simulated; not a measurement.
{"formula": "MnRh4ZnGa2", "space_group": "P4/mmm", "property": "magnetic ground state among collinear orders", "method": {"name": "r²SCAN", "program": "dft", "known_error": "On metals of V to Ni other than oxides and halides in our tests, it told rightly whether a magnet has a net moment or is an antiferromagnet in 82 of 96, made strong magnets' net moments 14% too large on average, and gave moments to 13 of 22 that have no magnetic order. Its competing phases and elements may have used one too. Put on one zero, their energies agreed within 0.13 meV per atom in nine of ten, but about one magnetic run in fifty ended in another state."}, "notes": ["The moments are spins alone, and a site's is that within a sphere whose radius is about 0.4 of its atom's shortest bond.", "Plain r²SCAN's moments in the antiferromagnetic metals that we tested were about right where the measured ones are large, but 1 to 2 μB too high where those are about 2 μB or less. Plain r²SCAN also gives moments, small or large, to many metals that have no magnetic order."], "caution": "Some of these results are doubtful; see the notes after them.", "values": {"magnetic_order": "antiferromagnetic", "kind_of_order_is_decided_in_this_method": true, "net_moment_μB_per_formula_unit": 0.0, "site_moments_μB": {"Mn": [3.87, -3.87], "Rh": [0.1, -0.1, 0.0]}, "list_of_orders": [{"order": "the ground state's order (spins opposed in half of the Mn–Mn pairs at 4.24 Å and all at 6.00 Å)", "energy_meV_per_magnetic_atom": -30}, {"order": "spins opposed in half of the Mn–Mn pairs at 4.24 Å and 2/3 at 6.00 Å", "energy_meV_per_magnetic_atom": -26}, {"order": "parallel spins", "energy_meV_per_magnetic_atom": 0}, {"order": "spins opposed in all of the Mn–Mn pairs at 4.24 Å and none at 6.00 Å", "energy_meV_per_magnetic_atom": 13.4}]}, "structure": {"cell": {"a": 4.241, "c": 6.003}, "sites": [["Mn", "1a", 0, 0, 0], ["Rh", "4i", 0, 0.5, 0.2521], ["Zn", "1d", 0.5, 0.5, 0.5], ["Ga", "1b", 0, 0, 0.5], ["Ga", "1c", 0.5, 0.5, 0]], "relaxed_in": "r²SCAN", "starting_structure": "a calculated one from the Open Quantum Materials Database"}, "ground_state": {"method": "r²SCAN", "program": "dft", "energy_above_hull_meV_per_atom": 0}, "notes_on_the_results": {"notes": ["By their coarse meshes of k-points, the list's energies can be several meV off.", "Spins are opposed in half of the Mn–Mn pairs at 4.24 Å and in all at 6.00 Å. The spins form alternating (101) layers, 3.5 Å apart.", "This is the lowest state found from six collinear starts. The list's distances and energies, per Mn, are from rougher runs with fewer k-points, on the structure relaxed from parallel spins. With the two compared states relaxed and with the full k-points, this state lies 40 meV per Mn below parallel spins. The list leaves out further states, from +18.1 up."]}}